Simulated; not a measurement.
{"formula": "LaRu2Zn2C", "space_group": "P4/mmm", "property": "relaxed structure and formation energy", "method": {"name": "r²SCAN", "program": "dft", "known_error": "On alloys and other crystals with few anions or none in our tests, it missed measured formation enthalpies by 0.05 eV per atom and volumes by 1.5% on average. Its competing phases and elements may have used any of our builds. Put on one zero, their energies agreed within 0.13 meV per atom in nine of ten, but about one magnetic run in fifty ended in another state."}, "notes": ["A learned potential took the relaxation's first steps, and DFT finished it. No distortion of lower symmetry was looked for, except any that an order of spins or orbitals brings, so the crystal may be unstable against one.", "The hull is built from a list of measured and predicted phases of these elements, in the same method. Most of those were relaxed by a learned potential and then loosely by DFT, which in a few left the potential's cell as it was.", "In our tests the cohesive energies of 22 transition metals missed by 0.4 eV per atom on average, and a compound carries its elements' errors in proportion.", "The states at the Fermi level are averaged over about 0.1 eV.", "Our list of phases has no other structure of this formula, so none was compared."], "structure": {"cell": {"a": 4.111, "c": 5.609}, "sites": [["La", "1a", 0, 0, 0], ["Ru", "2e", 0, 0.5, 0.5], ["Zn", "2h", 0.5, 0.5, 0.2245], ["C", "1b", 0, 0, 0.5]], "relaxed_in": "r²SCAN", "before_relaxation": {"source": "a calculated one from the Alexandria database", "space_group": "P4/mmm", "cell": {"a": 4.136, "c": 5.66}, "sites": [["La", "1a", 0, 0, 0], ["Ru", "2e", 0, 0.5, 0.5], ["Zn", "2h", 0.5, 0.5, 0.2224], ["C", "1b", 0, 0, 0.5]]}}, "values": {"formation_energy_eV_per_atom": -0.331, "energy_above_hull_meV_per_atom": 0, "cohesive_energy_eV_per_atom": 4.84, "band_gap_eV": 0.0, "states_at_fermi_level_per_eV_per_atom": 0.46, "unenhanced_sommerfeld_coefficient_mJ_per_K2_per_mol_of_atoms": 1.09, "density_g_per_cm3": 8.47, "volume_Å3_per_atom": 15.8, "magnetic_order": "none", "dimensions_of_bonding": 3, "is_polar": false, "nearest_neighbours_Å": {"Ru–C": 2.06, "Zn–Zn": 2.52, "La–C": 2.8}, "neighbours": {"La": "2 C at 2.80 Å (180° apart), 8 Zn at 3.17 Å and 8 Ru at 3.48 Å", "Ru": "2 C at 2.06 Å (180° apart), 4 Zn at 2.57 Å, 4 Ru at 2.91 Å and 4 La at 3.48 Å", "Zn": "1 Zn at 2.52 Å, 4 Ru at 2.57 Å and 4 La at 3.17 Å [1 more Zn at 3.09 Å]", "C": "4 Ru at 2.06 Å and 2 La at 2.80 Å [CRu₄La₂ octahedron]"}, "lowest_mixture_of_other_formulas": [{"formula": "La11Ru12C18", "space_group": "I-43m", "share_of_atoms": 0.38, "formation_energy_eV_per_atom": -0.315, "structure_is_by_analogy": true}, {"formula": "RuZn3", "space_group": "I4/mmm", "share_of_atoms": 0.272, "formation_energy_eV_per_atom": -0.175, "structure_is_from": "the Materials Project"}, {"formula": "LaRuZn2", "space_group": "Pnma", "share_of_atoms": 0.259, "formation_energy_eV_per_atom": -0.367, "structure_is_by_analogy": true}, {"formula": "Ru", "share_of_atoms": 0.089}], "energy_above_that_mixture_meV_per_atom": -68}, "notes_on_the_results": {"notes": ["The formation energy is relative to double hcp La, hcp Ru, hcp Zn and graphite.", "The relaxed crystal is itself among the listed phases, one from Alexandria.", "No lower state came from starting with parallel or opposed spins."]}, "run_times": {"relaxation_and_ground_state": ["The learned potential PET-MAD, first guess at the structure, which DFT may not use (6 atoms): 10 s on 4 vCPUs (AMD EPYC).", "r²SCAN single point, 13 runs: from 7 s (6 atoms, 360 k-points, light settings) to 20 s (12 atoms, 180 k-points, spin-polarised, light settings) on 4 vCPUs (AMD EPYC), summing to 2.6 min.", "r²SCAN relaxation (6 atoms, 392 k-points, 5 steps): 16 s on 4 vCPUs (AMD EPYC).", "r²SCAN single point with band energies (6 atoms, 490 k-points, bands at 205 k-points): 10 s on 4 vCPUs (AMD EPYC).", "Together these used 13 vCPU-minutes."]}}